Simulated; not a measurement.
{"series": "Guests making the same hops into vacancies of amorphous Ni₆₀Nb₄₀, in which only the guest changes", "guest": "Ta", "host": "amorphous Ni₆₀Nb₄₀", "what": "One Ta atom on a site of Nb or Ni, hopping into a vacancy of that site's element beside it. A real glass needn't diffuse by vacancies, which can close up, above all when it's warm.", "method": "Plane-wave PAW DFT in our DFT code, in neutral cells at the host's own lattice, with a Gaussian smearing of 0.1 eV and no vibrational terms. r²SCAN relaxed the atoms to about 0.025 eV/Å, and ran climbing-image elastic bands to 0.06, at the one k-point (¼, ¼, ¼) and without the program's default test that a top has only one unstable direction. Its energies are single points with a search for lower electronic states, on a shifted 2×2×2 mesh, with a smooth cutoff centred on 510 eV, and are extrapolated to no smearing. PBEsol and RPBE have the same structures, scaled to the host's volume in that functional, with no relaxation or search of their own, so a very low barrier can come out negative. They start from r²SCAN's state, or for a foreign guest from V to Ni afresh, with a moment on it.", "search": "The learned potential PET-MAD-S 1.6 tried 96 random vacancies, each with up to three of its nearest like atoms. 64 stayed open at both ends of a hop with a barrier, and each took its easiest such hop. r²SCAN ran 12 of them for the host's own atom, and these are among those that it confirmed. So they aren't a fair sample of all its sites, and probably favour that atom over a guest. A guest starts from that atom's band. The potential also relaxed three bowed paths for it, and r²SCAN ran the lowest that went another way, if that was about as low. Other neighbours' hops, and the vacancy's way back round the guest, weren't tried.", "definitions": "The substitution energy is that of exchanging a host atom for the guest, with both elements as reservoirs. It and the binding count from any lower state to which the host relaxed once its atom was put back (host_settled_by_eV). A vacancy's formation energy is against its own element too. The binding is positive where the guest makes the vacancy cheaper to form. The barrier is the path's top over its start. The activation over the host's own atom is the guest's barrier, less that atom's on the same hop and less the binding. An element's reference is its crystal, relaxed in each functional: body-centred cubic Ta; body-centred cubic Nb; face-centred cubic Ni (μB an atom: 0.7 in r²SCAN, 0.6 in PBEsol, 0.7 in RPBE). A rate is (kT/h) exp(−barrier/kT), with that prefactor assumed, for a guest that is already at the start. It ignores the hop back, and so is no rate of diffusion. Neighbours lie within 0.45 Å of the sum of the two covalent radii. Charges and volumes are Bader's, and are null where the program warned of unstable basins at or beside the guest, and for Be, whose charges proved erratic. Moments are Hirshfeld's, and in a host that is otherwise no magnet a small one on the cell alone may be an artefact. atoms_near lists those within 3.6 Å of the guest, by their x, y and z from it in Å. band is at the one k-point, and gives each image's distance of the guest from its start in Å, and its energy in eV. Of the other bands, an unfinished one was usually stopped as too high, so its top is no saddle, and one to no well ends under 0.05 eV below its top. band's_warnings are the program's own codes. estimated_change_at_a_relaxed_volume_eV comes from the pressures and the bulk modulus, and isn't included in any value.", "lab_check": "This missed its check. In 14 cases in glasses of metals alone, changes between guests in the main method's mean activation over the host's own atom were set against those in measured activation energies of diffusion (Hahn et al., 1987; Dörner and Mehrer, 1991; Sharma et al., 1994; Faupel et al., 2003). They were off by a mean of 0.28 eV, or 99% of their measured size, and 3 of the 6 over 0.3 eV had the right sign. No barrier, binding, substitution energy or vacancy's energy was checked by itself.", "known_errors": "Sites differ, and one guest's barriers in one host scatter by a median 60% of their mean. A missed path leaves a barrier too high. Twice as many bowed paths from another seed moved 48 barriers by a mean of 0.000 eV (0.0% of their mean size). Going from the one k-point to the mesh moved 1309 barriers of voids and vacancies by a mean of 0.05 eV (5% of their mean size), and a 3×3×3 mesh then moved 16 voids' barriers by a mean of 0.02 eV (1% of their mean size). VASP's r²SCAN, on the same structures, differed from 23 barriers by a mean of 0.005 eV (0.5% of their mean size). The test of a top's order left 13 voids' barriers unchanged, 12 of them in metallic glasses. Three more, in trial cells of nitrides, gave no comparison, as the repeat found a lower start. No larger cell was tried.", "the_host": {"cells": "3 periodic cells with no surface, chosen from four or five for a low energy and no strong Bragg peak, though so small a cell can be partly ordered or demixed. Learned potentials quenched them from the melt (NEP89, under 1 GPa, at about 1, 2 and 6 K/ps). The learned PET-MAD-S 1.6 annealed each briefly and kept whichever of 580 or more local disturbances, swaps of unlike atoms among them, lowered it, and r²SCAN relaxed it to about zero stress. Such a glass can still settle further, and a deposited film can be more porous, less pure or crystalline.", "atoms_in_a_cell": {"Nb": 40, "Ni": 60}, "in_r²SCAN_without_spin": {"density_g_cm3": 8.9, "one_cell's_rough_bulk_modulus_GPa": 210, "states_at_the_Fermi_level_per_eV_and_atom": 0.9, "mean_Bader_charges_e": {"Nb": 0.94, "Ni": -0.62}}}, "over_the_hops": {"on_Nb_sites": {"substitution_energy_eV": {"count": 2, "mean": {"r²SCAN": -0.07, "PBEsol": -0.08, "RPBE": -0.07}, "r²SCAN's_range": [-0.09, -0.05], "r²SCAN's_standard_error": 0.02, "methods'_agreement_beyond_0.05_eV": {"on_each_member's_sign": {"agree": 1, "disagree": 0, "too_close_to_tell": 1}, "on_each_pair's_order": {"agree": 0, "disagree": 0, "too_close_to_tell": 1}}}, "binding_to_the_vacancy_eV": {"count": 2, "mean": {"r²SCAN": -0.01, "PBEsol": 0.0, "RPBE": 0.0}, "r²SCAN's_range": [-0.01, 0.0], "r²SCAN's_standard_error": 0.01, "methods'_agreement_beyond_0.05_eV": {"on_each_member's_sign": {"agree": 0, "disagree": 0, "too_close_to_tell": 2}, "on_each_pair's_order": {"agree": 0, "disagree": 0, "too_close_to_tell": 1}}}, "barrier_eV": {"count": 2, "mean": {"r²SCAN": 0.92, "PBEsol": 0.97, "RPBE": 0.95}, "r²SCAN's_range": [0.86, 0.98], "r²SCAN's_standard_error": 0.06, "methods'_agreement_beyond_0.05_eV": {"on_each_member's_sign": {"agree": 2, "disagree": 0}, "on_each_pair's_order": {"agree": 1, "disagree": 0}}}, "activation_over_the_host's_own_atom_eV": {"count": 2, "mean": {"r²SCAN": 0.13, "PBEsol": 0.1, "RPBE": 0.11}, "r²SCAN's_range": [0.11, 0.15], "r²SCAN's_standard_error": 0.02, "methods'_agreement_beyond_0.05_eV": {"on_each_member's_sign": {"agree": 2, "disagree": 0}, "on_each_pair's_order": {"agree": 0, "disagree": 0, "too_close_to_tell": 1}}}}, "on_Ni_sites": {"substitution_energy_eV": {"count": 2, "mean": {"r²SCAN": 1.02, "PBEsol": 1.05, "RPBE": 0.98}, "r²SCAN's_range": [1.0, 1.03], "r²SCAN's_standard_error": 0.02, "methods'_agreement_beyond_0.05_eV": {"on_each_member's_sign": {"agree": 2, "disagree": 0}, "on_each_pair's_order": {"agree": 0, "disagree": 0, "too_close_to_tell": 1}}}, "binding_to_the_vacancy_eV": null, "barrier_eV": null, "activation_over_the_host's_own_atom_eV": null}}, "hops": [{"hop": 1, "cell": 1, "between_sites_of": "Nb", "barrier_eV": {"r²SCAN": 0.98, "PBEsol": 1.03, "RPBE": 1.06}, "end_over_start_eV": {"r²SCAN": -0.47, "PBEsol": -0.4, "RPBE": -0.24}, "substitution_energy_eV": {"r²SCAN": -0.05, "PBEsol": -0.06, "RPBE": -0.06}, "binding_to_the_vacancy_eV": {"r²SCAN": 0.0, "PBEsol": 0.01, "RPBE": 0.01}, "activation_over_the_host's_own_atom_eV": {"r²SCAN": 0.15, "PBEsol": 0.13, "RPBE": 0.14}, "barrier_of_the_host's_own_atom_eV": {"r²SCAN": 0.83, "PBEsol": 0.89, "RPBE": 0.91}, "vacancy's_formation_energy_with_no_guest_eV": {"r²SCAN": 2.83, "PBEsol": 2.92, "RPBE": 2.54}, "log10_of_the_hop's_rate_per_s": {"100 °C": {"r²SCAN": -0.4, "PBEsol": -1.0, "RPBE": -1.4, "spread": 1.0}, "400 °C": {"r²SCAN": 5.8, "PBEsol": 5.5, "RPBE": 5.2, "spread": 0.6}}, "in_r²SCAN": {"with_no_vacancy": {"distance_from_the_site_Å": 0.0, "neighbours": {"Nb": {"count": 8, "shortest_Å": 2.84, "mean_Å": 3.0}, "Ni": {"count": 7, "shortest_Å": 2.72, "mean_Å": 2.88}}, "charge_e": 0.56, "volume_Å³": 17.0, "moment_μB": 0.0}, "at_the_start": {"neighbours": {"Nb": {"count": 7, "shortest_Å": 2.79, "mean_Å": 3.02}, "Ni": {"count": 8, "shortest_Å": 2.66, "mean_Å": 2.87}}, "charge_e": 0.72, "volume_Å³": 16.8, "moment_μB": 0.0, "atoms_near": "Ni 2.08 -0.63 1.54; Ni 1.36 -2.40 -0.07; Ni -1.93 1.61 -1.16; Nb 0.41 0.90 -2.61; Ni 2.19 1.64 -0.62; Ni -1.66 -0.62 -2.22; Ni 0.48 -1.72 -2.21; Nb -0.31 -2.15 1.84; Nb -2.93 -0.49 0.12; Nb 1.47 1.99 1.76; Nb -1.77 2.02 1.45; Ni 0.30 0.28 3.03; Nb -1.31 -2.78 -0.77; Ni -1.90 -0.30 2.56; Nb -0.18 3.28 -0.22"}, "at_the_top": {"neighbours": {"Nb": {"count": 7, "shortest_Å": 2.76, "mean_Å": 3.36}, "Ni": {"count": 6, "shortest_Å": 2.47, "mean_Å": 2.77}}, "charge_e": 0.88, "volume_Å³": 18.3, "moment_μB": 0.0, "atoms_near": "Ni 0.87 -0.73 2.19; Ni 1.22 2.17 -0.37; Ni 0.20 -2.51 0.45; Ni -0.70 -1.74 -1.79; Nb -0.94 1.04 -2.37; Nb 0.31 1.96 2.21; Ni 2.55 -1.77 0.81; Ni 1.53 -2.44 -1.55; Nb -1.47 -1.96 2.32; Ni 1.65 1.33 -2.66; Nb -1.38 3.19 0.20; Ni -2.88 -0.59 -1.94; Nb 3.21 0.65 1.40"}, "moving_most_across_the_top": "the guest", "at_the_end": {"neighbours": {"Nb": {"count": 4, "shortest_Å": 2.92, "mean_Å": 3.1}, "Ni": {"count": 10, "shortest_Å": 2.54, "mean_Å": 2.75}}, "charge_e": 1.02, "volume_Å³": 16.0, "moment_μB": 0.0}, "jump_Å": 2.72, "neighbours_left_behind": 9, "other_atoms_that_moved_over_1_Å": [], "band": [[0.0, 0.0], [0.1, 0.06], [0.3, 0.24], [0.6, 0.51], [1.3, 0.92], [1.9, 0.42], [2.4, -0.15], [2.5, -0.28], [2.6, -0.43], [2.7, -0.49]], "moved_with_spin": false, "rise_in_the_cell's_pressure_from_start_to_top_GPa": 0.25, "estimated_change_at_a_relaxed_volume_eV": {"barrier": 0.01}}}, {"hop": 2, "cell": 1, "between_sites_of": "Nb", "barrier_eV": {"r²SCAN": 0.86, "PBEsol": 0.91, "RPBE": 0.85}, "end_over_start_eV": {"r²SCAN": -0.06, "PBEsol": 0.0, "RPBE": -0.04}, "substitution_energy_eV": {"r²SCAN": -0.09, "PBEsol": -0.1, "RPBE": -0.09}, "binding_to_the_vacancy_eV": {"r²SCAN": -0.01, "PBEsol": 0.0, "RPBE": -0.01}, "activation_over_the_host's_own_atom_eV": {"r²SCAN": 0.11, "PBEsol": 0.08, "RPBE": 0.08}, "barrier_of_the_host's_own_atom_eV": {"r²SCAN": 0.77, "PBEsol": 0.83, "RPBE": 0.78}, "vacancy's_formation_energy_with_no_guest_eV": {"r²SCAN": 2.2, "PBEsol": 2.27, "RPBE": 2.02}, "log10_of_the_hop's_rate_per_s": {"100 °C": {"r²SCAN": 1.2, "PBEsol": 0.6, "RPBE": 1.4, "spread": 0.8}, "400 °C": {"r²SCAN": 6.7, "PBEsol": 6.3, "RPBE": 6.8, "spread": 0.5}}, "in_r²SCAN": {"with_no_vacancy": {"distance_from_the_site_Å": 0.0, "neighbours": {"Nb": {"count": 5, "shortest_Å": 2.74, "mean_Å": 3.05}, "Ni": {"count": 11, "shortest_Å": 2.47, "mean_Å": 2.8}}, "charge_e": 1.06, "volume_Å³": 14.5, "moment_μB": 0.0}, "at_the_start": {"neighbours": {"Nb": {"count": 4, "shortest_Å": 2.72, "mean_Å": 3.07}, "Ni": {"count": 11, "shortest_Å": 2.47, "mean_Å": 2.76}}, "charge_e": 1.11, "volume_Å³": 14.7, "moment_μB": 0.0, "atoms_near": "Ni 0.33 -2.01 -1.39; Ni 1.73 0.25 -1.81; Ni -0.80 -0.44 2.47; Ni 1.55 -0.25 2.15; Nb -2.66 0.10 0.56; Ni 2.19 -1.70 -0.06; Ni 1.07 2.57 0.01; Ni -1.46 -2.19 0.96; Ni -1.36 2.47 -0.14; Ni -2.01 -1.42 -1.45; Ni -0.35 -0.12 -2.89; Nb -0.39 2.12 2.12; Ni -2.18 1.08 -1.95; Nb 3.04 0.65 0.39; Nb 0.31 2.40 -2.39"}, "at_the_top": {"neighbours": {"Nb": {"count": 5, "shortest_Å": 2.99, "mean_Å": 3.34}, "Ni": {"count": 8, "shortest_Å": 2.39, "mean_Å": 2.69}}, "charge_e": 1.15, "volume_Å³": 16.2, "moment_μB": 0.0, "atoms_near": "Ni 2.06 -0.75 -0.95; Ni 0.06 -0.80 -2.27; Ni -1.09 0.50 2.11; Ni -2.05 -1.28 0.73; Ni 1.30 1.11 1.86; Ni 1.27 1.35 -2.33; Nb -2.75 1.19 -0.05; Ni -2.26 -0.23 -2.04; Ni 0.70 -3.00 -0.79; Nb 2.66 1.74 -0.25; Nb -0.58 3.00 1.38; Nb -1.65 -2.64 -1.35; Ni 3.24 -0.42 1.10; Ni -0.67 -3.15 1.28"}, "moving_most_across_the_top": "the guest", "at_the_end": {"neighbours": {"Nb": {"count": 5, "shortest_Å": 2.97, "mean_Å": 3.23}, "Ni": {"count": 9, "shortest_Å": 2.42, "mean_Å": 2.64}}, "charge_e": 1.13, "volume_Å³": 14.7, "moment_μB": 0.0}, "jump_Å": 2.63, "neighbours_left_behind": 9, "other_atoms_that_moved_over_1_Å": [], "band": [[0.0, 0.0], [0.2, 0.13], [0.7, 0.61], [1.3, 0.88], [2.0, 0.53], [2.4, 0.12], [2.6, -0.06]], "moved_with_spin": false, "rise_in_the_cell's_pressure_from_start_to_top_GPa": 0.59, "estimated_change_at_a_relaxed_volume_eV": {"barrier": 0.04}}}, {"hop": 3, "cell": 2, "between_sites_of": "Ni", "no_barrier": "The guest hardly rests at its start, as its path rises by under 0.05 eV, on the band or in the single points.", "no_binding": "The pair falls from its start with hardly any barrier, so that is no resting place.", "substitution_energy_eV": {"r²SCAN": 1.03, "PBEsol": 1.09, "RPBE": 0.97}, "barrier_of_the_host's_own_atom_eV": {"r²SCAN": 0.36, "PBEsol": 0.36, "RPBE": 0.3}, "vacancy's_formation_energy_with_no_guest_eV": {"r²SCAN": 2.02, "PBEsol": 2.16, "RPBE": 1.91}, "in_r²SCAN": {"with_no_vacancy": {"distance_from_the_site_Å": 0.2, "neighbours": {"Nb": {"count": 6, "shortest_Å": 2.65, "mean_Å": 2.89}, "Ni": {"count": 6, "shortest_Å": 2.46, "mean_Å": 2.62}}, "charge_e": 0.46, "volume_Å³": 15.9, "moment_μB": 0.0}, "at_the_start": {"neighbours": {"Nb": {"count": 6, "shortest_Å": 2.71, "mean_Å": 2.91}, "Ni": {"count": 5, "shortest_Å": 2.38, "mean_Å": 2.64}}, "charge_e": 0.39, "volume_Å³": 17.4, "moment_μB": 0.0, "atoms_near": "Ni 1.84 0.55 1.41; Ni -1.39 1.36 -1.62; Ni 2.33 0.39 -0.98; Ni 0.81 2.23 -1.12; Nb -2.43 0.74 0.94; Nb -1.31 -2.38 -0.14; Nb 0.51 -1.01 -2.48; Nb 0.24 2.66 1.22; Nb -0.36 -1.47 2.56; Ni -0.33 1.04 2.88; Nb -2.29 -0.75 -2.39"}}}, {"hop": 4, "cell": 3, "between_sites_of": "Ni", "no_barrier": "From both sites the guest relaxed to within 1 Å of one place, so it makes no hop between them.", "no_binding": "The guest's places with and without the vacancy are 2.4 Å apart, so the difference between two sites would count as binding.", "doubts": ["At the start, the guest lies over 1 Å from its place in the hop of the host's own atom."], "substitution_energy_eV": {"r²SCAN": 1.0, "PBEsol": 1.01, "RPBE": 0.99}, "barrier_of_the_host's_own_atom_eV": {"r²SCAN": 0.3, "PBEsol": 0.25, "RPBE": 0.17}, "vacancy's_formation_energy_with_no_guest_eV": {"r²SCAN": 1.45, "PBEsol": 1.59, "RPBE": 1.39}, "in_r²SCAN": {"with_no_vacancy": {"distance_from_the_site_Å": 0.4, "neighbours": {"Nb": {"count": 9, "shortest_Å": 2.63, "mean_Å": 3.08}, "Ni": {"count": 5, "shortest_Å": 2.46, "mean_Å": 2.63}}, "charge_e": 0.54, "volume_Å³": 15.9, "moment_μB": 0.0}, "at_the_start": {"neighbours": {"Nb": {"count": 5, "shortest_Å": 2.64, "mean_Å": 3.0}, "Ni": {"count": 7, "shortest_Å": 2.44, "mean_Å": 2.68}}, "charge_e": 0.71, "volume_Å³": 15.8, "moment_μB": 0.0, "cell's_moment_μB": 2.5, "atoms_near": "Ni -0.82 -1.13 -2.00; Ni -1.08 1.46 -1.63; Ni 0.77 -1.99 1.34; Ni -2.51 -0.71 -0.14; Nb 1.96 0.56 1.69; Ni -0.31 1.86 1.88; Nb 1.50 0.26 -2.23; Nb -1.21 -0.55 2.52; Ni -2.32 1.62 0.64; Nb -1.13 -2.86 -0.08; Ni 2.18 2.33 -0.23"}}}], "run_times": ["r²SCAN relaxations and elastic bands in our DFT code, for a hop into a vacancy, 4 runs (99 atoms): 28 to 43 s each on one H200.", "searches for lower electronic states, and single points in r²SCAN, PBEsol and RPBE, in our DFT code, 7 runs (99 to 100 atoms): 40 to 126 s each on one H200.", "a search for paths on the learned potential PET-MAD-S 1.6, 4 runs (99 atoms): 79 to 687 s each on 4 vCPUs (AMD EPYC).", "r²SCAN relaxations and elastic bands in our DFT code, for a hop into a vacancy, 4 runs (99 atoms): 17 to 30 s each on one H100.", "searches for lower electronic states, and single points in r²SCAN, PBEsol and RPBE, in our DFT code, 8 runs (99 to 100 atoms): 42 to 119 s each on one H100.", "r²SCAN relaxations in our DFT code, of a guest on the host's site, 4 runs (100 atoms): 98 to 401 s each on 8 vCPUs (AMD EPYC, Intel Xeon).", "r²SCAN relaxation of an element's crystal in our DFT code, 3 runs (1 atoms): 7 to 11 s each on 8 vCPUs (AMD EPYC).", "PBEsol relaxation of an element's crystal in our DFT code, 3 runs (1 atoms): 7 to 8 s each on 8 vCPUs (AMD EPYC).", "RPBE relaxation of an element's crystal in our DFT code, 3 runs (1 atoms): 6 to 9 s each on 8 vCPUs (AMD EPYC)."]}